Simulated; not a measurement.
{"formula": "Ca", "space_group": "Fm-3m", "property": "relaxed structure and ground state", "method": {"name": "vdW-DF-cx", "program": "VASP 6.6.1", "in_general": "The crystal is relaxed with density functional theory in VASP, a plane-wave PAW code, using vdW-DF-cx, a nonlocal van der Waals functional, with spin. DFT starts from a learned potential's guess (PET-MAD or PET-OMat) where that lies near the starting structure, and from the starting structure too where the guess goes far. A few collinear magnetic orders are tried wherever a moment survives, and the relaxation keeps the starting symmetry unless such an order lowers it. All this is at 0 K, for perfectly ordered crystals, without zero-point energy, spin–orbit coupling or a Hubbard U. VASP gives the energies, forces and stresses, and our own optimiser moves the atoms and the cell, with the stress corrected for the finite cutoff."}, "values": {"volume_Å3_per_atom": 40.85, "density_g_per_cm3": 1.63, "formation_energy_eV_per_atom": 0.0, "band_gap_eV": 0.0, "magnetic_order": "none"}, "structure": {"cell": {"a": 5.467}, "sites": [["Ca", "4a", 0, 0, 0]], "relaxed_in": "vdW-DF-cx", "starting_structure": "a measured one from the Crystallography Open Database", "before_relaxation": {"space_group": "Fm-3m", "cell": {"a": 5.588}, "sites": [["Ca", "4a", 0, 0, 0]]}}, "measured": ["Measured at 299 K: a = 5.588 Å (Bernstein and Smith, Acta Crystallographica, 1959; COD 9011033). The relaxed volume is 6.4% smaller."], "notes_on_the_results": {"notes": ["Relaxed Ca: space group Fm-3m, 1 atom in the primitive cell, 40.85 Å³ per atom, 1.63 g/cm³", "Neighbours: Ca has 12 Ca at 3.87 Å [cuboctahedron].", "Formation energy: 0.000 eV per atom, from fcc Ca (space group Fm-3m).", "Magnetism: no moments survive from a start with parallel spins.", "Band gap (vdW-DF-cx): none, so it is a metal. The density of states at the Fermi level, averaged over about 0.1 eV, is 1.44 per eV per atom."]}, "run_times": {"this_calculation": ["VASP, vdW-DF-cx single point (1 atom, 5×5×5 k-mesh, spin-polarised, light settings): 11 s on 16 vCPUs (AMD EPYC).", "The learned potential PET-OMat, finite-difference Hessian to precondition DFT's relaxation, 3 runs (1 atom): 8 to 10 s each on 4 vCPUs (AMD EPYC), summing to 27 s.", "VASP, vdW-DF-cx relaxation, 3 runs (1 atom): from 25 s (11×11×11 k-mesh, 3 steps) to 36 s (14×14×14 k-mesh, 3 steps) on 16 vCPUs (Intel Xeon), summing to 93 s.", "VASP, vdW-DF-cx single point with band energies (1 atom, 10×10×10 k-mesh, bands at 108 k-points): 16 s on 16 vCPUs (AMD EPYC).", "Together these used 34 vCPU-minutes."]}}